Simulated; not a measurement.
{"formula": "CaPdAu3", "space_group": "Cmcm", "property": "optical response and colour of a metal", "method": {"name": "r²SCAN", "program": "dft", "known_error": "In our tests on 21 metals, its reflectance near 633 nm missed the measured one by 4 percentage points in the median, but by 19 to 28 in copper, TiN and AuAl₂, and in an earlier test by 38 in VN."}, "notes": ["The spectrum is that of independent particles, without local fields or spin–orbit coupling. The free electrons' damping isn't calculated, but taken as 0.1 eV. The transitions between bands are smeared by 0.1 eV, and their lifetimes, which would smooth peaks and dips, are left out.", "A reflectance is a flat surface's at normal incidence, and the colour is that of its mirror reflection in daylight. They and ε are means over polarisations. The film is free-standing and has that mean ε, and the sunlight is AM1.5G. The sphere is far smaller than the wavelength, and a value for a range is a mean over photon energy.", "r²SCAN puts the filled d bands of Au too high, so any transitions from them begin too low, in a true metal by some tenths of an eV.", "The lowest plasmon is taken as the first energy at which ε₁ rises through zero with an ε₂ under 2, or under 5 if that zero is sharp. The strongest peak of energy loss can lie far higher. Over 8 eV ε₁ often grazes zero, so the plasmon can be many eV wide, and another zero could have counted. Its energy hasn't been tested against measurement."], "structure": {"cell": {"a": 5.533, "b": 13.423, "c": 5.424}, "sites": [["Ca", "4c", 0, 0.4059, 0.25], ["Pd", "4a", 0, 0, 0], ["Au", "4c", 0, 0.8202, 0.25], ["Au", "8g", 0.247, 0.6433, 0.25]], "relaxed_in": "r²SCAN", "starting_structure": "a calculated one from the Alexandria database"}, "values": {"unscreened_plasma_energy_of_free_electrons_eV": 4.26, "least_unscreened_plasma_energy_over_polarisations_eV": 3.81, "polarisation_of_plasmon_and_onset": "along a", "lowest_plasmon_eV": 8.87, "interband_onset_eV": null, "reflectance_percent": {"450 nm": 51, "550 nm": 54, "633 nm": 58, "650 nm": 59}, "permittivity_at_633_nm": {"ε1": -5.0, "ε2": 16}, "interband_ε2": {"0.5 eV": 45, "0.75 eV": 33, "1 eV": 36, "1.25 eV": 26, "1.5 eV": 23, "2 eV": 15, "3 eV": 8.8, "5 eV": 5.0}, "plasmonic_quality_−ε1/ε2_at_633_nm": 0.32, "colour_CIELAB": {"L*": 79, "a*": 1, "b*": 4, "C*": 4}, "sunlight_absorbed_by_an_opaque_piece_percent": 40, "daylight_through_a_10_nm_film_percent": 31, "width_of_hyperbolic_range_eV": 0.0, "absorption_of_a_small_sphere_in_water_um2_per_um3": {"400 to 700 nm": 22, "700 to 1350 nm": 5.3}, "mean_interband_ε2_from_800_to_2500_nm": 32}, "ground_state": {"method": "r²SCAN", "program": "dft", "energy_above_hull_meV_per_atom": 37, "magnetic_order": "none"}, "notes_on_the_results": {"notes": ["The free electrons' plasma energy is 4.26 eV (4.5 along a, 4.5 along b and 3.8 along c). The plasmon is given for light polarised along a, where the crystal conducts best. That polarisation's ε₁ first rises through zero at 1.48 eV, but with an ε₂ of 21 that is too damped to count as a plasmon. The lowest zero that is sharp, or has little loss, is the plasmon at 8.87 eV.", "For light polarised along a, the ε₂ of the transitions between bands is already over 1 at 0.3 eV, the lowest energy that is looked at, so no onset is given. A clear window, in which it stays under 1 just above the plasmon, is looked for only where the plasmon lies under 5 eV.", "At 633 nm, by axis, ε is −3.4 + 18i along a, −10 + 12i along b and −1.5 + 17i along c. Depending on the polarisation, it reflects 56% along a, 67% along b and 53% along c, a contrast of 14 points.", "The absorption of a small sphere of it in water has no strong, clear peak between 0.5 and 5 eV, but rises to 83 μm² per μm³ by 5 eV. The sphere's plasmon needs ε₁ near −3.5 and a small ε₂.", "From 0.79 eV to 1.09 eV, ε₁ is negative for one polarisation and positive for another, and that is the widest of several such stretches. But to count as hyperbolic it has to be larger in size than ε₂ in both, and no such range is 0.05 eV wide. Within that stretch it comes nearest at 0.92 eV, where ε is −6.1 + 32i along a, −19 + 52i along b and 5.7 + 32i along c."]}, "run_times": {"this_property": ["r²SCAN single point with independent-particle optics (10 atoms, 288 k-points, 164 bands, k·p interpolation between the k-points): 2.4 min on 4 vCPUs (AMD EPYC)."]}}